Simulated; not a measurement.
{"formula": "Zr2CuAu", "space_group": "P4mm", "property": "orbital make-up of the electronic states", "method": {"name": "r²SCAN, with Löwdin's projections of the states", "program": "our DFT code", "known_error": "In our tests on 61 crystals, our DFT code and VASP agreed within 0.05 eV on a centre and 1 point on a share nine times in ten, but another choice of orbitals often changes a share by 10 to 60% of itself, and typically moves a centre by 0.1 eV, or by 0.3 for an early metal's d and 0.7 for a metal's p."}, "notes": ["Our DFT code projects the states on free atoms' orbitals, made orthogonal by Löwdin's method, and our own script averages over energy, so counts and shares are approximate.", "A shell's centre is the mean energy of the middle 80% of its filled states, over all its element's atoms, and its marks are the means around their 10% and 90% points. Its count includes its share of the bonds, so a formally empty shell has one too.", "Energies are from the Fermi level, and states are counted down to −12 eV, or −17 for Zr 4d. A shell may have gaps between its marks, so its centre is a mean and needn't be a level. Weight in a distant band can pull a mark far out, and the centre too.", "Densities of states are of both spins, and are converged to about 5%, except beside narrow peaks and in dips. Those at the Fermi level are averaged over about 0.1 eV, so beside a steep edge they take in its tail.", "The rest of the states lies in shells that aren't named, such as most elements' outer s, or in no orbital, as between the atoms. Most metals' empty p shells aren't projected on, so their neighbours' counts and shares take in part of that weight.", "These states are calculated without spin–orbit coupling, which would split Au 5d."], "values": {"filled_shells": {"Zr 4d": {"electrons_per_atom": 3.1, "centre_eV": -1.76, "lower_mark_eV": -4.9, "upper_mark_eV": -0.4}, "Cu 3d": {"electrons_per_atom": 9.7, "centre_eV": -3.17, "lower_mark_eV": -4.1, "upper_mark_eV": -2.6}, "Au 5d": {"electrons_per_atom": 9.5, "centre_eV": -5.38, "lower_mark_eV": -6.1, "upper_mark_eV": -3.6}}, "states_at_the_fermi_level_per_eV_per_atom": 0.54, "mean_states_per_eV_per_atom_in_ranges_from_the_fermi_level": {"−1.5 to 0 eV": 0.79, "−0.3 to 0 eV": 0.55, "0 to 0.3 eV": 0.53, "0 to 1.5 eV": 0.68}, "shares_at_the_fermi_level_percent": {"Zr 4d": 64, "Au 5d": 2, "Cu 3d": 2, "the rest": 31}, "states_at_the_fermi_level_per_eV_per_atom_of_its_element": {"Zr 4d": 0.69, "Cu 3d": 0.051, "Au 5d": 0.052}}, "structure": {"cell": {"a": 3.421, "c": 6.383}, "sites": [["Zr", "1a", 0, 0, 0], ["Zr", "1b", 0.5, 0.5, 0.308], ["Cu", "1a", 0, 0, 0.5348], ["Au", "1b", 0.5, 0.5, 0.7569]], "relaxed_in": "r²SCAN", "starting_structure": "a calculated one from the Open Quantum Materials Database"}, "ground_state": {"method": "r²SCAN", "program": "our DFT code", "energy_above_hull_meV_per_atom": 26, "magnetic_order": "none"}, "notes_on_the_results": {"notes": ["Within 1.5 eV of the Fermi level the density of states, per eV and atom and averaged over about 0.1 eV, is highest (1.47) at +1.35 eV. Within 1.5 eV of the Fermi level it is lowest (0.31) at +0.75 eV."]}, "run_times": {"this_property": ["Our DFT code, r²SCAN single point with density of states (4 atoms, 600 k-points, 3,971-point k-mesh for the density of states): 34 s on 4 vCPUs (AMD EPYC)."]}}